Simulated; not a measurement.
{"formula": "Na2PtBr4", "space_group": "I4/mmm", "property": "band gap", "method": {"name": "HSE06, without phonons or spin–orbit coupling, but for the values that name the coupling", "program": "dft", "known_error": "In our tests on nine compounds of Pd, Pt or Ir without moments, none an oxide, fluoride or chloride, HSE06 missed the measured gap by 0.3 eV on average, either way."}, "notes": ["The change that spin–orbit coupling makes to the gap is from HSE06 made self-consistent with it.", "Coordinates of k are in the reciprocal axes of the conventional cell."], "structure": {"cell": {"a": 7.079, "c": 7.687}, "sites": [["Na", "4d", 0, 0.5, 0.25], ["Pt", "2a", 0, 0, 0], ["Br", "8h", 0.2435, 0.2435, 0]], "relaxed_in": "r²SCAN+rVV10", "starting_structure": "a calculated one from the Alexandria database"}, "values": {"band_gap_eV": 2.7, "gap_type": "indirect", "valence_top_at": "zone-boundary point k = (0.5, 0.5, 0)", "conduction_bottom_at": "zone-boundary point k = (0.5, 0.5, 0.5)", "least_direct_gap_eV": 2.78, "least_direct_gap_at": "zone-boundary point k = (0.5, 0.5, 0)", "band_gap_with_spin_orbit_eV": 2.57, "least_direct_gap_with_spin_orbit_eV": 2.65}, "ground_state": {"method": "r²SCAN+rVV10", "program": "dft", "energy_above_hull_meV_per_atom": 77, "band_gap_eV": 1.66, "band_gap_with_spin_orbit_eV": 1.49, "magnetic_order": "none"}, "run_times": {"this_property": ["HSE06 single point with band energies, 2 runs (7 atoms): 6 s (3×3×3 k-mesh, bands at 2 k-points) and 12 s (75 k-points, bands at 5 k-points) on 16 vCPUs (Intel Xeon).", "HSE06+SOC single point with band energies (7 atoms, 3×3×3 k-mesh, bands at 2 k-points): 57 s on 16 vCPUs (Intel Xeon).", "Together these used 20 vCPU-minutes."]}}